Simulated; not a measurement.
{"formula": "Fe2Ge3", "space_group": "R-3c", "property": "orbital make-up of the electronic states", "method": {"name": "r²SCAN, with Löwdin's projections of the states", "program": "our DFT code", "known_error": "In our tests on 61 crystals, our DFT code and VASP agreed within 0.05 eV on a centre and 1 point on a share nine times in ten, but another choice of orbitals often changes a share by 10 to 60% of itself, and typically moves a centre by 0.1 eV, or by 0.3 for an early metal's d and 0.7 for a metal's p."}, "notes": ["Our DFT code projects the states on free atoms' orbitals, made orthogonal by Löwdin's method, and our own script averages over energy, so counts and shares are approximate.", "A shell's centre is the mean energy of the middle 80% of its filled states, over all its element's atoms, and its marks are the means around their 10% and 90% points. Its count includes its share of the bonds, so a formally empty shell has one too.", "Energies are from the Fermi level, and states are counted down to −12 eV, or −17 for Ge 4s and Ge 4p. A shell may have gaps between its marks, so its centre is a mean and needn't be a level. Weight in a distant band can pull a mark far out, and the centre too.", "Densities of states are of both spins, and are converged to about 5%, except beside narrow peaks and in dips. Those at the Fermi level are averaged over about 0.1 eV, so beside a steep edge they take in its tail.", "The rest of the states lies in shells that aren't named, such as most elements' outer s, or in no orbital, as between the atoms. Most metals' empty p shells aren't projected on, so their neighbours' counts and shares take in part of that weight.", "The remaining notes are on the crystal's structure and ground state.", "r²SCAN puts the magnetic metals Cr, Fe and Co too low in energy beside many of their compounds, so one that has been made can seem unstable, most of all where that element is among its competing phases.", "r²SCAN can give a metal moments that are too large, or that the real one lacks, and can choose the wrong order."], "caution": "The crystal's structure or ground state is in some doubt; see the notes after the results.", "structure": {"cell": {"a": 5.466, "c": 18.036}, "sites": [["Fe", "12c", 0, 0, 0.1696], ["Ge", "18e", 0.3549, 0, 0.25]], "relaxed_in": "r²SCAN", "starting_structure": "a calculated one from the Open Quantum Materials Database"}, "values": {"filled_shells": {"Fe 3d": {"electrons_per_atom": 6.9, "centre_eV": -2.1, "lower_mark_eV": -4.0, "upper_mark_eV": -0.4}, "Ge 4s": {"electrons_per_atom": 1.5, "centre_eV": -8.35, "lower_mark_eV": -10.8, "upper_mark_eV": -3.8}, "Ge 4p": {"electrons_per_atom": 2.7, "centre_eV": -3.19, "lower_mark_eV": -7.6, "upper_mark_eV": -0.9}}, "states_at_the_fermi_level_per_eV_per_atom": 0.7, "mean_states_per_eV_per_atom_in_ranges_from_the_fermi_level": {"−1.5 to 0 eV": 0.84, "−0.3 to 0 eV": 0.99, "0 to 0.3 eV": 0.23, "0 to 1.5 eV": 0.42}, "shares_at_the_fermi_level_percent": {"Fe 3d": 82, "Ge 4p": 13, "Ge 4s": 1, "the rest": 4}, "states_at_the_fermi_level_per_eV_per_atom_of_its_element": {"Fe 3d": 1.44, "Ge 4s": 0.017, "Ge 4p": 0.15}}, "ground_state": {"method": "r²SCAN", "program": "our DFT code", "energy_above_hull_meV_per_atom": 243, "magnetic_order": "antiferromagnetic"}, "notes_on_the_results": {"notes": ["Within 1.5 eV of the Fermi level the density of states, per eV and atom and averaged over about 0.1 eV, is highest (1.16) at the lower end of that range. Within 1.5 eV of the Fermi level it is lowest (0.14) at +0.25 eV.", "The remaining notes are on the crystal's structure and ground state.", "Another structure of this formula, one built by analogy with a form of Ru₂Ge₃, in space group Pcca, lies 99 meV per atom below the crystal."]}, "run_times": {"this_property": ["Our DFT code, r²SCAN single point with density of states (10 atoms, 8×8×8 k-mesh, 14×14×14 k-mesh for the density of states, spin-polarised): 98 s on 16 vCPUs (AMD EPYC)."]}}